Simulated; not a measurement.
{"material": "amorphous SiO₂/largely crystalline HfO₂ with an oxide layer of 75% Gd and 25% Lu", "family": "dipole layers between amorphous silica and largely crystalline hafnia", "design": {"dopant": "Gd", "codopant": "Lu", "share": 25}, "added_cations_1e14_per_cm2": {"Gd": 5.44, "Lu": 1.81}, "method": "Learned potentials made this structure. NEP89 quenched the two films, and PET-MAD relaxed them, and then, with every mass set to 25 u, melted the middle of the stack at 5000 K, held it at 3200 K for 4.5 ps, cooled it to 1400 K in 9 ps and then to 100 K, and relaxed it. r²SCAN in VASP at 420 eV (PAW, Γ point, dipole correction) then relaxed it for up to 12 steps, towards 0.12 eV/Å. Atoms tagged 0 stayed where the potentials put them, and those tagged 2 moved as one body. A threshold shift is the vacuum step of a blank, which is the same stack with a layer of HfO₂, less this stack's. The learned potential is poor for open 4f shells, so it melted Y in place of Gd, and only the DFT relaxation tells the two apart. There Gd is trivalent, with its 4f electrons held in the core, so their levels are left out of the gap. Our DFT code has no PAW file of Eu, Gd or Yb with 4f in the core, so VASP calculated these cells. The undoped ones are our DFT code's.", "check_against_measurements": "This method missed its check: for six elements, differences between mean shifts were 0.32 V off, where 0.25 was allowed and predicting no change gives 0.44. That supports a large change's direction, and not its size. The other quantities are unchecked. Measured with Gd alone, in other stacks: about −0.35 V from a cap of unknown dose, though +0.11 V without the gate's silicon overlayer (Caraveo-Frescas et al., Applied Physics Letters, 2012). No measured shift was compared for Lu.", "limits": "There is no silicon channel, gate metal or fixed charge, and the layer was put at the interface by hand. The potentials have no explicit long-range electrostatics. PET-MAD's energies favour large dipoles more than r²SCAN's do, so it probably exaggerates differences between layers. The slab's free faces can set its gap. The melt's height is fixed by an assumed volume for each oxide, which the added thickness mostly repeats.", "note": "This is one small glass. Its step scatters from glass to glass by 0.6 to 1.2 V, depending on the layer, so only the mean of many is a prediction. A state's shares are of its weight inside VASP's PAW spheres, and another division would give other shares.", "zero_of_the_shifts": "The blank only adds HfO₂ to HfO₂, which should shift nothing, yet its vacuum step lies 0.26 ± 0.05 V from that of the stack with no layer, for an unknown cause. So the zero of these shifts is unsure by about that much, and those from the blank were mostly more negative than the measured ones.", "threshold_shift_of_all_cells_V": {"mean": -0.464, "standard_error": 0.085, "cells": 128, "mean_from_the_stack_with_no_layer": -0.2}, "r2SCAN": {"vacuum_step_hafnia_less_silica_eV": -0.463, "slab_gap_eV": 3.911, "highest_filled_state_shares": {"Si": 0.0, "O": 0.93, "Hf": 0.07, "Gd": 0.0, "Lu": 0.0}, "lowest_empty_state_shares": {"Si": 0.01, "O": 0.21, "Hf": 0.17, "Gd": 0.58, "Lu": 0.02}, "threshold_shift_V": -0.942, "largest_force_left_eV_per_angstrom": 0.12, "dopants": {"Gd": {"effective_coordination_number": 5.22, "oxygen_bond_angstrom": 2.283, "share_of_its_oxygens_on_Si": 0.68, "share_of_its_oxygens_on_Hf": 0.41}, "Lu": {"effective_coordination_number": 5.39, "oxygen_bond_angstrom": 2.187, "share_of_its_oxygens_on_Si": 0.33, "share_of_its_oxygens_on_Hf": 0.67}}, "Si_O_Si_bridges": 40, "oxygens_on_one_Si": 16, "O_O_bonds": 0}, "structure_from_the_learned_potentials": {"cell_angstrom": [10.5, 10.5, 29.0], "elements": "Si O Si O O Si Si O Si O O O O Si O Si O O O O Si O Si O O Si Si Si O O O O Si O O Si O O O Si O O O Si O Si O O O O O O O Si Si O O O O O O O Si Si Si O Si O O Si O O O Hf O O O Hf Hf O Hf O O O O O O O O O O Hf O O O Hf O O O Hf O O O O O Hf O O O Hf O Hf O Hf Hf O Hf O O O O O Hf Hf O Hf Hf O O O Hf O Hf Hf O O Hf O O O Hf O Hf Hf O Gd O O O Gd Lu O O Gd O Gd O Lu Gd O Gd O O O", "tags": "00001100011011111111101000011110101011010100110101001100111000000000110012211121221212212221111111212211222122122122121112221111221221122122211111111111111111111111", "positions_angstrom": [[4.75, 7.036, 8.558], [2.42, 5.132, 5.812], [0.911, 1.338, 6.077], [9.968, 1.146, 5.308], [8.128, 9.536, 11.416], [7.211, 5.526, 9.199], [4.015, 5.354, 6.19], [6.361, 6.863, 8.768], [9.177, 10.267, 5.741], [1.482, 9.098, 9.611], [6.84, 1.239, 12.291], [8.077, 5.046, 7.91], [1.716, 3.883, 12.816], [7.044, 0.179, 11.126], [6.198, 4.432, 9.87], [1.728, 9.838, 11.075], [3.588, 4.761, 10.022], [10.274, 7.271, 9.838], [4.542, 0.398, 9.2], [3.319, 9.874, 11.306], [2.228, 4.941, 9.144], [4.184, 5.686, 7.798], [4.425, 9.582, 10.184], [8.884, 2.545, 8.023], [4.571, 6.675, 5.402], [6.017, 2.934, 6.165], [1.333, 4.062, 6.406], [9.032, 3.312, 15.63], [1.131, 9.194, 12.432], [7.467, 8.822, 14.156], [5.784, 9.565, 11.075], [9.097, 10.41, 7.381], [0.652, 4.158, 11.674], [2.568, 8.235, 5.421], [4.877, 3.809, 12.149], [8.727, 3.839, 7.049], [1.347, 0.921, 11.007], [6.972, 1.056, 9.717], [7.56, 3.459, 5.96], [9.503, 6.581, 11.081], [10.188, 4.301, 6.412], [8.879, 3.515, 14.023], [1.618, 2.688, 5.571], [0.97, 7.788, 8.774], [1.979, 6.511, 8.725], [10.306, 1.404, 11.234], [4.386, 8.223, 7.498], [10.103, 3.004, 11.292], [6.209, 0.022, 7.416], [9.636, 0.852, 9.839], [0.701, 8.116, 7.239], [10.209, 9.089, 5.22], [1.102, 4.652, 10.227], [4.957, 4.854, 10.908], [6.171, 10.5, 5.786], [0.667, 1.459, 7.676], [8.185, 5.907, 10.437], [5.544, 7.482, 16.019], [4.223, 7.996, 9.794], [5.818, 1.536, 5.325], [7.659, 10.104, 5.211], [1.819, 3.884, 7.927], [4.148, 8.184, 5.875], [5.887, 1.155, 8.526], [1.2, 8.951, 5.935], [4.926, 4.071, 5.772], [9.696, 1.158, 8.267], [5.078, 9.391, 5.285], [10.241, 5.473, 12.096], [4.132, 7.486, 15.169], [1.77, 10.483, 5.946], [5.759, 2.565, 7.735], [4.54, 7.406, 18.968], [4.31, 2.52, 23.365], [0.31, 9.524, 21.777], [6.338, 0.788, 20.054], [0.368, 8.933, 15.005], [5.563, 9.35, 19.632], [6.976, 7.77, 22.262], [9.006, 6.944, 15.95], [4.313, 6.019, 23.364], [3.167, 0.771, 23.787], [3.675, 9.782, 18.89], [5.609, 7.769, 23.734], [7.757, 4.181, 16.242], [0.312, 6.022, 21.776], [5.56, 9.523, 21.778], [5.483, 2.983, 14.704], [0.357, 4.27, 23.731], [8.086, 2.52, 21.973], [8.088, 6.021, 21.971], [8.86, 5.491, 17.489], [1.697, 7.674, 20.094], [9.902, 7.081, 18.365], [6.654, 9.67, 18.036], [5.857, 5.974, 19.615], [8.666, 9.742, 16.688], [1.508, 1.0, 20.055], [8.416, 4.271, 23.784], [0.593, 6.004, 19.666], [5.558, 2.522, 21.778], [3.168, 7.771, 23.786], [9.088, 1.439, 19.137], [1.235, 2.427, 17.95], [0.307, 2.519, 21.774], [9.562, 2.519, 23.361], [3.166, 4.271, 23.789], [4.478, 4.464, 19.249], [5.608, 4.269, 23.734], [9.564, 9.52, 23.365], [9.734, 4.477, 19.019], [9.561, 6.019, 23.362], [0.36, 0.772, 23.734], [0.133, 2.558, 19.646], [1.725, 4.271, 22.261], [2.838, 9.521, 21.974], [4.789, 1.88, 16.361], [5.56, 6.02, 21.777], [6.368, 2.342, 17.758], [6.919, 5.898, 17.902], [6.83, 4.181, 20.156], [8.418, 0.772, 23.789], [4.312, 9.521, 23.363], [6.975, 0.771, 22.263], [6.751, 7.77, 20.188], [10.141, 8.492, 16.786], [6.795, 9.112, 15.958], [1.545, 4.211, 20.116], [2.835, 2.521, 21.976], [2.839, 6.02, 21.974], [5.547, 2.683, 19.634], [5.608, 0.772, 23.736], [1.725, 0.77, 22.259], [2.722, 7.942, 18.36], [9.779, 0.9, 12.635], [8.087, 9.521, 21.98], [1.727, 7.77, 22.26], [3.106, 0.745, 16.047], [8.418, 7.768, 23.788], [0.359, 7.772, 23.732], [6.974, 4.27, 22.26], [1.245, 9.408, 17.729], [7.856, 0.947, 17.742], [2.286, 0.67, 18.237], [3.82, 3.784, 16.28], [6.866, 3.16, 13.054], [6.093, 0.415, 15.821], [4.2, 8.577, 13.99], [10.139, 4.446, 16.071], [9.454, 9.442, 13.217], [9.041, 5.751, 14.123], [4.019, 5.959, 14.651], [1.952, 6.036, 18.102], [5.903, 5.188, 15.868], [2.945, 8.009, 16.163], [6.589, 7.76, 12.396], [8.942, 1.855, 16.264], [2.736, 4.026, 18.107], [2.355, 9.653, 14.546], [6.989, 5.629, 13.887], [3.527, 4.007, 13.925], [5.317, 6.292, 11.49], [3.919, 1.987, 18.389], [8.922, 7.357, 12.404]]}, "structure_after_r2SCAN": {"cell_angstrom": [10.5, 10.5, 29.0], "elements": "Si O Si O O Si Si O Si O O O O Si O Si O O O O Si O Si O O Si Si Si O O O O Si O O Si O O O Si O O O Si O Si O O O O O O O Si Si O O O O O O O Si Si Si O Si O O Si O O O Hf O O O Hf Hf O Hf O O O O O O O O O O Hf O O O Hf O O O Hf O O O O O Hf O O O Hf O Hf O Hf Hf O Hf O O O O O Hf Hf O Hf Hf O O O Hf O Hf Hf O O Hf O O O Hf O Hf Hf O Gd O O O Gd Lu O O Gd O Gd O Lu Gd O Gd O O O", "tags": "00001100011011111111101000011110101011010100110101001100111000000000110012211121221212212221111111212211222122122122121112221111221221122122211111111111111111111111", "positions_angstrom": [[4.75, 7.036, 8.558], [2.42, 5.132, 5.812], [0.911, 1.338, 6.077], [9.968, 1.146, 5.308], [8.182, 9.458, 11.269], [7.204, 5.521, 9.185], [4.015, 5.354, 6.19], [6.361, 6.863, 8.768], [9.177, 10.267, 5.741], [1.492, 9.127, 9.544], [6.902, 1.088, 12.288], [8.077, 5.046, 7.91], [1.622, 3.772, 12.732], [7.077, 0.092, 11.067], [6.222, 4.38, 9.807], [1.712, 9.879, 10.995], [3.568, 4.59, 9.937], [10.269, 7.276, 9.81], [4.533, 0.406, 9.187], [3.301, 9.909, 11.277], [2.212, 4.93, 9.13], [4.184, 5.686, 7.798], [4.416, 9.583, 10.165], [8.884, 2.545, 8.023], [4.571, 6.675, 5.402], [6.017, 2.934, 6.165], [1.333, 4.062, 6.406], [9.112, 3.308, 15.448], [1.073, 9.195, 12.301], [7.396, 8.793, 14.016], [5.791, 9.523, 11.016], [9.097, 10.41, 7.381], [0.573, 4.128, 11.606], [2.568, 8.235, 5.421], [4.886, 3.638, 12.009], [8.727, 3.839, 7.049], [1.342, 0.967, 10.949], [6.972, 1.051, 9.71], [7.56, 3.459, 5.96], [9.49, 6.606, 11.054], [10.188, 4.301, 6.412], [8.955, 3.533, 13.843], [1.618, 2.688, 5.571], [0.97, 7.788, 8.774], [1.99, 6.512, 8.729], [10.288, 1.413, 11.183], [4.386, 8.223, 7.498], [10.018, 3.005, 11.136], [6.209, 0.022, 7.416], [9.629, 0.8, 9.818], [0.701, 8.116, 7.239], [10.209, 9.089, 5.22], [1.075, 4.69, 10.205], [4.931, 4.72, 10.809], [6.171, 10.5, 5.786], [0.667, 1.459, 7.676], [8.143, 5.954, 10.434], [5.562, 7.417, 15.822], [4.192, 7.996, 9.782], [5.818, 1.536, 5.325], [7.659, 10.104, 5.211], [1.819, 3.884, 7.927], [4.148, 8.184, 5.875], [5.887, 1.155, 8.526], [1.2, 8.951, 5.935], [4.926, 4.071, 5.772], [9.696, 1.158, 8.267], [5.078, 9.391, 5.285], [10.197, 5.454, 12.038], [4.164, 7.428, 14.956], [1.77, 10.483, 5.946], [5.759, 2.565, 7.735], [4.574, 7.432, 18.73], [4.321, 2.528, 23.078], [0.321, 9.532, 21.489], [6.39, 0.803, 19.766], [0.449, 8.897, 14.872], [5.579, 9.342, 19.389], [6.987, 7.778, 21.975], [9.056, 6.96, 15.76], [4.324, 6.027, 23.076], [3.178, 0.779, 23.499], [3.723, 9.794, 18.608], [5.62, 7.777, 23.447], [7.84, 4.206, 16.028], [0.323, 6.03, 21.489], [5.572, 9.531, 21.491], [5.55, 2.922, 14.569], [0.368, 4.278, 23.444], [8.097, 2.528, 21.686], [8.1, 6.029, 21.684], [8.915, 5.506, 17.284], [1.743, 7.675, 19.831], [9.952, 7.08, 18.156], [6.734, 9.63, 17.845], [5.887, 5.99, 19.355], [8.693, 9.747, 16.425], [1.53, 1.009, 19.795], [8.428, 4.279, 23.497], [0.66, 6.007, 19.406], [5.569, 2.53, 21.49], [3.179, 7.779, 23.498], [9.14, 1.441, 18.874], [1.264, 2.424, 17.694], [0.318, 2.527, 21.486], [9.573, 2.527, 23.074], [3.177, 4.279, 23.502], [4.556, 4.49, 18.853], [5.619, 4.278, 23.446], [9.576, 9.528, 23.077], [9.778, 4.483, 18.805], [9.572, 6.027, 23.074], [0.371, 0.78, 23.446], [0.169, 2.57, 19.378], [1.736, 4.279, 21.973], [2.849, 9.53, 21.687], [4.81, 1.832, 16.172], [5.572, 6.028, 21.49], [6.397, 2.336, 17.502], [6.989, 5.923, 17.685], [6.831, 4.191, 19.891], [8.43, 0.78, 23.501], [4.323, 9.529, 23.076], [6.986, 0.779, 21.976], [6.774, 7.774, 19.926], [10.164, 8.501, 16.616], [6.788, 9.054, 15.824], [1.604, 4.211, 19.84], [2.846, 2.53, 21.688], [2.85, 6.028, 21.687], [5.57, 2.692, 19.362], [5.619, 0.78, 23.448], [1.736, 0.778, 21.972], [2.764, 7.958, 18.115], [9.777, 0.941, 12.595], [8.098, 9.529, 21.693], [1.738, 7.779, 21.973], [3.104, 0.752, 15.838], [8.429, 7.776, 23.501], [0.37, 7.78, 23.445], [6.985, 4.279, 21.973], [1.278, 9.407, 17.53], [7.874, 0.925, 17.536], [2.309, 0.669, 17.994], [3.813, 3.72, 16.062], [6.929, 3.079, 12.905], [6.027, 0.317, 15.66], [4.266, 8.466, 13.731], [10.21, 4.438, 15.918], [9.399, 9.462, 13.211], [9.005, 5.744, 13.997], [3.989, 5.898, 14.487], [2.016, 6.043, 17.848], [5.882, 5.092, 15.764], [3.004, 8.023, 15.942], [6.52, 7.636, 12.322], [8.941, 1.844, 16.049], [2.748, 4.019, 17.859], [2.418, 9.642, 14.311], [6.97, 5.619, 13.725], [3.499, 3.922, 13.776], [5.18, 6.176, 11.381], [3.937, 1.991, 18.18], [8.936, 7.355, 12.39]]}, "run_times": ["melt and quench of 2 cells with the learned potential PET-MAD, 64 runs (164 atoms): 1,991 to 5,593 s each on 4 vCPUs (AMD EPYC, Intel Xeon).", "r²SCAN relaxation in VASP, 128 runs (164 atoms): 2,190 to 6,919 s each on 16 vCPUs (AMD EPYC, Intel Xeon).", "a step, with no result as it stopped with an error, 8 runs: 3,705 to 4,633 s each on 16 vCPUs (AMD EPYC, Intel Xeon)."]}